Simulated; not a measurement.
{"formula": "Ca2Bi2O2S3", "space_group": "C2/m", "property": "effective masses", "method": {"name": "r²SCAN without spin–orbit coupling or phonons, as the bare bands' conductivity masses, averaged over each edge's carriers at 300 K", "program": "The DFT code and BoltzTraP2 26.3.1", "known_error": "Without spin–orbit coupling, masses in compounds of Tl, Pb, Bi, Po or At can be far off, and in our tests on two lead chalcogenides were about four times the measured ones or more."}, "notes": ["A carrier's mass is the harmonic mean over directions.", "The distance to the next band is the least at one k-point, among the states within 0.1 eV of the edge.", "Spin–orbit coupling on its heavy atoms can change the masses markedly.", "Coordinates of k are in the reciprocal axes of the conventional cell.", "The remaining notes are on the crystal's structure and ground state.", "Without spin–orbit coupling, the gap in r²SCAN of a compound of Pb, Bi or Po can be far wider than the real one, as it is in PbTe and Bi₂Te₃.", "With spin–orbit coupling a gap in r²SCAN is usually too narrow, so it needn't be nearer the real one than the gap without."], "structure": {"cell": {"a": 12.805, "b": 3.916, "c": 9.927, "beta": 127.9}, "sites": [["Ca", "4i", 0.1068, 0, 0.361], ["Bi", "4i", 0.292, 0, 0.8559], ["O", "4i", 0.2901, 0, 0.6406], ["S", "2a", 0, 0, 0], ["S", "4i", 0.3955, 0, 0.2637]], "relaxed_in": "r²SCAN", "starting_structure": "a calculated one, made by putting other elements into a structure from the Materials Project or the Crystallography Open Database and relaxing it with the learned potential PET-OMat"}, "values": {"electron_mass_mₑ": 0.45, "electron_masses_by_direction_mₑ": {"along b": 0.18, "at 9° from the normal to the bc plane": 1.2, "at 9° from c": 5.8}, "electron_density_of_states_mass_mₑ": 0.98, "effective_density_of_conduction_states_at_300_K_per_cm3": 2.4e+19, "conduction_bottom_at": "zone-boundary point k = (1, 0, 0)", "distance_to_the_next_conduction_band_eV": 0.77, "hole_mass_mₑ": 0.92, "hole_masses_by_direction_mₑ": {"at 15° from the normal to the bc plane": 0.63, "along b": 0.92, "at 15° from c": 1.7}, "hole_density_of_states_mass_mₑ": 1.0, "effective_density_of_valence_states_at_300_K_per_cm3": 2.7e+19, "valence_top_at": "zone-boundary point k = (1, 0, 0)", "distance_to_the_next_valence_band_eV": 1.07}, "ground_state": {"method": "r²SCAN", "program": "dft", "energy_above_hull_meV_per_atom": 13, "magnetic_order": "none"}, "run_times": {"this_property": ["r²SCAN single point with band energies (9 atoms, 48 k-points, bands at 85 k-points): 21 s on 4 vCPUs (AMD EPYC).", "r²SCAN single point with band energies, 4 runs (9 atoms, 48 k-points): from 9 s to 11 s (both of those: bands at 320 k-points) on 16 vCPUs (AMD EPYC), summing to 40 s.", "BoltzTraP2, band interpolation and Boltzmann transport (9 atoms, 2 bands, 592 irreducible k-points): 6 s on 4 vCPUs (AMD EPYC).", "Together these used 12 vCPU-minutes."]}}